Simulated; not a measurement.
{"formula": "NdNi2Al3", "space_group": "P6/mmm", "property": "orbital make-up of the electronic states", "method": {"name": "r²SCAN, with Löwdin's projections of the states", "program": "our DFT code", "known_error": "In our tests on 61 crystals, our DFT code and VASP agreed within 0.05 eV on a centre and 1 point on a share nine times in ten, but another choice of orbitals often changes a share by 10 to 60% of itself, and typically moves a centre by 0.1 eV, or by 0.3 for an early metal's d and 0.7 for a metal's p."}, "notes": ["Our DFT code projects the states on free atoms' orbitals, made orthogonal by Löwdin's method, and our own script averages over energy, so counts and shares are approximate.", "A shell's centre is the mean energy of the middle 80% of its filled states, over all its element's atoms, and its marks are the means around their 10% and 90% points. Its count includes its share of the bonds, so a formally empty shell has one too.", "Energies are from the Fermi level, and states are counted down to −12 eV, or −17 for Nd 5d and Al 3p. A shell may have gaps between its marks, so its centre is a mean and needn't be a level. Weight in a distant band can pull a mark far out, and the centre too.", "Densities of states are of both spins, and are converged to about 5%, except beside narrow peaks and in dips. Those at the Fermi level are averaged over about 0.1 eV, so beside a steep edge they take in its tail.", "The rest of the states lies in shells that aren't named, such as most elements' outer s, or in no orbital, as between the atoms. Most metals' empty p shells aren't projected on, so their neighbours' counts and shares take in part of that weight.", "The d shell of Nd is wide enough to take in part of the neighbours' states, so its weight in the filled states and at the Fermi level can be too high.", "The remaining notes are on the crystal's structure and ground state.", "Nd is calculated as trivalent, with its 4f electrons held in the core, so their moment and levels are left out. Its PAW file is pslibrary's, regenerated with an added f projector that was set by agreement with VASP."], "structure": {"cell": {"a": 5.316, "c": 4.002}, "sites": [["Nd", "1a", 0, 0, 0], ["Ni", "2c", "1/3", "2/3", 0], ["Al", "3g", 0.5, 0, 0.5]], "relaxed_in": "r²SCAN", "starting_structure": "a calculated one from the Materials Project"}, "values": {"filled_shells": {"Nd 5d": {"electrons_per_atom": 2.4, "centre_eV": -2.16, "lower_mark_eV": -5.6, "upper_mark_eV": -0.3}, "Ni 3d": {"electrons_per_atom": 8.9, "centre_eV": -1.84, "lower_mark_eV": -3.0, "upper_mark_eV": -0.8}, "Al 3p": {"electrons_per_atom": 2.3, "centre_eV": -3.19, "lower_mark_eV": -7.1, "upper_mark_eV": -0.5}}, "states_at_the_fermi_level_per_eV_per_atom": 0.56, "mean_states_per_eV_per_atom_in_ranges_from_the_fermi_level": {"−1.5 to 0 eV": 0.95, "−0.3 to 0 eV": 0.68, "0 to 0.3 eV": 0.45, "0 to 1.5 eV": 0.3}, "shares_at_the_fermi_level_percent": {"Ni 3d": 38, "Al 3p": 36, "Nd 5d": 19, "the rest": 7}, "states_at_the_fermi_level_per_eV_per_atom_of_its_element": {"Nd 5d": 0.64, "Ni 3d": 0.63, "Al 3p": 0.4}}, "ground_state": {"method": "r²SCAN", "program": "our DFT code", "energy_above_hull_meV_per_atom": 28, "magnetic_order_without_4f_moments": "none"}, "notes_on_the_results": {"notes": ["Within 1.5 eV of the Fermi level the density of states, per eV and atom and averaged over about 0.1 eV, is highest (1.79) at the lower end of that range. Within 1.5 eV of the Fermi level it is lowest (0.19) at +1.35 eV.", "The remaining notes are on the crystal's structure and ground state.", "The crystal lies 28 meV per atom above another structure of this formula, one built by analogy with a form of LaNi₂Al₃, in space group Cmcm."]}, "run_times": {"this_property": ["Our DFT code, r²SCAN single point with density of states (6 atoms, 576 k-points, 3,136-point k-mesh for the density of states): 20 s on 4 vCPUs (AMD EPYC)."]}}